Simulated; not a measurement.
{"formula": "LaMgAuP2", "space_group": "P3m1", "property": "refractive index and optical absorption", "method": {"name": "r²SCAN by independent particles, moved to HSE06's gap, without excitons, local fields, phonons or spin–orbit coupling", "program": "dft", "known_error": "In our tests on 54 crystals with direct gaps over 1.2 eV, it missed the refractive index measured below the gap by 3% on average, while Abbe numbers were about a quarter too high, and absorption near the edge was often only half the measured."}, "notes": ["If p, d or f levels of Au form a band edge, spin–orbit coupling mixes them, which can shrink the spread between polarisations. r²SCAN misplaces the f levels of La, so the transitions from or to them are unreliable."], "structure": {"cell": {"a": 4.243, "c": 6.985}, "sites": [["La", "1a", 0, 0, 0], ["Mg", "1b", "1/3", "2/3", 0.4005], ["Au", "1c", "2/3", "1/3", 0.664], ["P", "1b", "1/3", "2/3", 0.7658], ["P", "1c", "2/3", "1/3", 0.2674]], "relaxed_in": "r²SCAN", "starting_structure": "a calculated one, made by putting other elements into a structure from the Materials Project or the Crystallography Open Database and relaxing it with the learned potential PET-OMat"}, "values": {"refractive_index_at_long_wavelengths": 3.57, "electronic_permittivity": 12.7, "refractive_index_at_589_nm": 4.8, "refractive_index_at_589_nm_by_polarisation": {"across c": 4.58, "along c": 5.24}, "birefringence_at_long_wavelengths": 0.086, "birefringence_at_589_nm": 0.665, "abbe_number": null, "onset_of_direct_absorption_at_1_per_μm_eV": 1.52, "onset_above_band_gap_eV": 0.68, "onset_of_direct_absorption_at_10_per_μm_eV": 1.95, "direct_absorption_at_589_nm_per_μm": 21, "efficiency_of_an_ideal_solar_cell_0.5_μm_thick_by_direct_absorption_percent": 14.0}, "ground_state": {"method": "r²SCAN", "program": "dft", "energy_above_hull_meV_per_atom": 0, "magnetic_order": "none"}, "notes_on_the_results": {"notes": ["Every transition is moved up by 0.37 eV, which makes the least direct gap 1.52 eV, as in HSE06. The band gap in HSE06 is 0.84 eV, and without phonons nothing is absorbed between the two.", "The transition across r²SCAN's least direct gap, at Γ, is allowed: its Kane energy 2|p|²/m is 2.72 eV, as a mean over polarisations (4.1 across c and 0.00 along c). That is summed over the 2 transitions within about 0.03 eV of the lowest.", "Some polarisation reaches 1 per μm at 1.52 eV, and at 1.97 eV all of them do, a spread of 0.46 eV. By axis, it is first reached at 1.52 eV across c and 1.97 eV along c.", "Up to 9 eV, the mean ε₂, smoothed, has peaks of 17 at 2.5 eV and 16 at 3.7 eV.", "Light of 589 nm lies above the direct gap, so the index there is the real part of a complex one, which we haven't tested and which can change fast with the wavelength. The mean index doesn't rise from 656 nm to 486, where it is 4.43 and 4.08, so it has no Abbe number.", "Sunlight (AM1.5G) offers 52.5 mA/cm² above the band gap of 0.84 eV, of which a film 500 nm thick on a mirror, with no reflection at its front, absorbs 28.3 by direct transitions. With only the radiative loss of a perfect absorber with that gap, a film's efficiency would be 14.0%. With so indirect a gap a real film also absorbs with a phonon's help, as silicon does, and could be far more efficient.", "The onsets share the error of HSE06's gap. In our tests on 27 semiconductors to which it gave under 1 eV, HSE06 missed the measured gap by 0.2 eV on average.", "The remaining notes are on the crystal's structure and ground state.", "At its size, the gap in r²SCAN is typically 20 to 40% too narrow, by our tests, and can be under half the real one."]}, "run_times": {"this_property": ["HSE06 single point with band energies (5 atoms, 196 k-points, bands at 3 k-points): 21 s on 16 vCPUs (AMD EPYC).", "r²SCAN single point with independent-particle optics, 2 runs (5 atoms, 375 k-points): 13 s (1 k-point for the optics, 20 empty bands) and 3.5 min (34 empty bands) on 4 vCPUs (AMD EPYC).", "Together these used 20 vCPU-minutes."]}}